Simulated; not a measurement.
{"formula": "Ag2ZnSiTe4", "space_group": "I-4", "property": "point defect", "of": {"defect": "Al on Zn's site"}, "method": {"name": "r²SCAN+rVV10 supercell at one k-point, searched from several starting structures in PBEsol, corrected for its size, and set against HSE06's band edges", "program": "VASP 6.6.1, with our DFT code for the band edges and the permittivity, and pydefect 0.10.1 for the correction", "known_error": "Twenty donors' levels were 0.15 eV from measured ones on average, but the seven deeper than 0.1 eV were 0.4 off and the worst 1.4; formation energies were 0.5 eV off for Schottky and Frenkel pairs, nearly all in halides, and a like calculation of neutral oxygen vacancies was 0.8 eV off."}, "notes": ["Charges from +1 to −3 were calculated, in a supercell of 48 atoms whose images lie 11.6 Å apart. There, at one mean-value k-point, away from Γ, VASP relaxed 17 defect structures with PBEsol, and then, with r²SCAN+rVV10, the best at each charge that the defect held. A relaxation stops, often at its first step in the second functional, once it is predicted to gain under 4 meV more in the first or 8 meV in the second, and that gain is counted. One that runs out of steps may have up to 50 meV left. The size correction (after Kumagai and Oba) uses a static permittivity of 11.1 to 11.2 by axis.", "Only the nearest neighbours are listed, so longer bonds may be left out.", "The remaining notes are on the crystal's structure and ground state.", "r²SCAN+rVV10 puts Cu's and Ag's filled d levels too high, so such a compound's gap is typically 0.6 to 1.1 eV too narrow, and can close.", "With spin–orbit coupling a gap in r²SCAN+rVV10 is usually too narrow, so it needn't be nearer the real one than the gap without."], "caution": "Some of these results are doubtful; see the notes after them.", "values": {"stable_charges": null, "transition_levels": null, "formation_energy_with_fermi_level_at_valence_band_top_eV": null, "formation_energy_with_fermi_level_in_mid_gap_eV": null}, "structure": {"cell": {"a": 6.303, "c": 11.82}, "sites": [["Ag", "2a", 0, 0, 0], ["Ag", "2c", 0, 0.5, 0.25], ["Zn", "2b", 0, 0, 0.5], ["Si", "2d", 0, 0.5, 0.75], ["Te", "8g", 0.2242, 0.2593, 0.627]], "relaxed_in": "r²SCAN+rVV10", "starting_structure": "a calculated one, made by putting other elements into a structure from the Materials Project or the Crystallography Open Database and relaxing it with the learned potential PET-OMat"}, "ground_state": {"method": "r²SCAN+rVV10", "program": "our DFT code", "energy_above_hull_meV_per_atom": 0, "magnetic_order": "none"}, "notes_on_the_results": {"notes": ["The band edges are HSE06's, by our DFT code, 1.6 eV apart. Aligned by the mean electrostatic potential, HSE06's valence-band top lies 0.28 eV below r²SCAN+rVV10's, and its conduction-band bottom 0.19 eV above r²SCAN+rVV10's, whose gap is 1.08 eV with the supercell's settings. These values leave out spin–orbit coupling, which narrows the ground state's gap by 0.18 eV. Unless it is said below, a deep level stays put while those edges move, so its depth changes by that edge's shift.", "The defect's levels aren't settled, since at a charge of −3 the whole cell rearranged. Started from the same rearrangement, the perfect supercell gains nothing that matters in PBEsol, so the rearrangement is the defect's own, and reaches too far for this cell.", "The study goes on without counting those runs of the defect, so none of the numbers below is settled. That leaves no calculated state at a charge of −3, though one there may be stable. It may lie far lower, so any formation energy below may be far too high, and any charge beyond those that were calculated is a guess. As the Fermi level rises through the gap, the defect's charge goes from +1 to −1. (+1/−1) lies 1.44 eV above the valence-band top and 0.12 eV below the conduction-band bottom. It takes more than one electron at once (negative U), and there the charge 0 lies 0.10 eV higher by a hydrogen-like estimate.", "At a charge of +1, it has 4 Te at 2.65 Å, where Zn had 4 Te at 2.63 Å. At a charge of −1, it has 4 Te at 2.51 to 2.69 Å, where Zn had 4 Te at 2.63 Å, and lies 0.5 Å off the site.", "Formation energy, not settled: 0.75 eV with the Fermi level in mid-gap (−0.03 eV at the valence-band top and 1.29 eV at the conduction-band bottom), under the conditions of growth that favour the defect most, with chemical potentials, counted from the elements at 0 K, of −1.49 eV for Al and −1.06 eV for Zn, in equilibrium with solid Si₂Te₃ from our own calculations, solid ZnTe from the Materials Project, solid Ag₈SiTe₆ from Alexandria and solid AgAlSiTe₄ from our own calculations. Where the energy is below zero, the defect would form until it had moved the Fermi level.", "At a charge of −3 at least one starting structure didn't settle, or rearranged the whole cell, and is left out.", "These further numbers aren't settled. A state at a charge of −3 isn't counted, since the whole cell rearranged. If it is counted, then by r²SCAN+rVV10's own states, at +1, 0, −1, −2 and −3, the uncounted state at a charge of −3 misses being stable by 0.62 eV."]}, "run_times": {"this_property": ["Our DFT code, r²SCAN single point, 2 runs (8 atoms): 7 s (36 k-points) and 16 s (200 k-points) on 4 vCPUs (Intel Xeon).", "Our DFT code, r²SCAN single point with band energies, 3 runs (8 atoms): from 10 s (75 k-points, bands at 4 k-points) to 23 s (36 k-points, bands at 62 k-points) on 4 vCPUs (Intel Xeon), summing to 44 s.", "Our DFT code, HSE06 single point with band energies (8 atoms, 75 k-points, bands at 4 k-points): 75 s on 16 vCPUs (Intel Xeon).", "Our DFT code, r²SCAN DFPT Γ-point phonons, permittivity and Born charges with their ground state (8 atoms, 5×5×5 k-mesh, 6×6×6 k-mesh for the field's response in a reduced basis): 12 min on 16 vCPUs (Intel Xeon).", "pydefect, finite-size charge corrections, 18 runs: 2 s each on 4 vCPUs, summing to 36 s.", "Its runs, timed or not, include those on the perfect crystal, and any on an element, but not those behind its hull of competing phases."]}}